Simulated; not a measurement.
{"formula": "LaScMoO6", "space_group": "P312", "property": "large polarons", "method": {"name": "r²SCAN, by Fröhlich's model and Feynman's solution of it, from the band masses, the Born charges and the vibrations at Γ", "program": "dft", "known_error": "In our tests on six simple semiconductors and halides, the electrons' coupling lay within 20% of the value that follows from measurements in five (listed by Devreese, arXiv:cond-mat/0004497) and was half of it in CuCl (whose measured phonon we took from memory), and holes, edges of d or f bands and compounds of Pb, Bi or Po weren't tested."}, "notes": ["Masses are in electron masses, at the polar phonons' energy from each band edge, and α is the Fröhlich coupling. The model leaves out short-range forces, which can trap a carrier whatever its α.", "Here k is in the reciprocal vectors of the cell that is given.", "The remaining notes are on the crystal's structure and ground state.", "The gap in r²SCAN is typically 20 to 30% too narrow, by our tests."], "values": {"electron_frohlich_coupling": 4.78, "electron_polaron_binding_meV": 338, "electron_polaron_mass_m_e": 14, "hole_frohlich_coupling": null, "hole_polaron_binding_meV": null, "hole_polaron_mass_m_e": null, "mean_longitudinal_polar_phonon_meV": 65}, "structure": {"cell": {"a": 5.301, "c": 5.112}, "sites": [["La", "1a", 0, 0, 0], ["Sc", "1d", "1/3", "2/3", 0.5], ["Mo", "1f", "2/3", "1/3", 0.5], ["O", "6l", 0.3808, 0.0236, 0.7123]], "relaxed_in": "r²SCAN", "starting_structure": "a calculated one from the Alexandria database"}, "ground_state": {"method": "r²SCAN", "program": "dft", "energy_above_hull_meV_per_atom": 66, "magnetic_order": "none"}, "notes_on_the_results": {"notes": ["ε∞ is 4.76 and ε₀ is 43.8, and 1/ε∞ − 1/ε₀, as a mean over directions, is 0.187. The longitudinal polar modes that screen most lie between 19 and 91 meV. One mean stands for them only roughly.", "Electrons, at Γ: the conductivity mass is 3.4, and α uses ⟨√m⟩² = 2.9. Summed over the polar modes, α is 4.78, and with a mean phonon of 66 meV the length √(ħ/2mω) is 4.4 Å. The polaron is bound by 338 meV, and its mass is 14. With the band's anisotropy, the coupling adds to the polaron's mass, to first order, as α = 5.40 would in a round band. So heavy a carrier, with so short a length, may really be a small polaron, which this model doesn't describe. The band is no ellipsoid, and by a rough estimate its warping could change the polaron's mass by a tenth to a fifth. Another valley at a point near k = (0.33, 0.33, 0.42), 0.13 eV further from the gap, is left out.", "Holes, at M: the conductivity mass is 2.8, and α uses ⟨√m⟩² = 2.7. Summed over the polar modes, α is 4.62, and with a mean phonon of 65 meV the length √(ħ/2mω) is 4.7 Å. The polaron is bound by 323 meV, and its mass is 11. With the band's anisotropy, the coupling adds to the polaron's mass, to first order, as α = 5.50 would in a round band. By direction and band, the masses run from about 1.6 to 16 or more, so one mass stands for them only roughly. The polaron's mass is unsure, since at so strong a coupling it rises steeply with any error in α, and the carrier may trap itself. None of these numbers for the holes counts as a value, since in r²SCAN another valley at Γ, or a flat stretch of the band, lies within 0.05 eV of their edge, and the model leaves that out.", "Each band within 0.12 eV of an edge is calculated out to 0.4 Å⁻¹ from it, and interpolated smoothly between the calculated directions. The conductivity mass is from the carriers' mean squared speed in those bands, by Boltzmann's weights. Their kT is set to two fifths of the phonons' energy, so that a parabolic band's current would be carried at that energy.", "For the coupling and the range of masses, a band is taken as a parabola in each direction, which understates α and the polaron's mass where it flattens further out. Where it doesn't reach the phonons' energy, the parabola is fitted where it comes nearest to that, and is rough. In the coupling, a split-off band counts by its Boltzmann factor at 300 K, or is left out if it's over 0.04 eV away and flat in some direction. A polaron's mass is the conductivity mass times the factor that Feynman's whole solution gives for the ellipsoid that best fits its band."]}, "run_times": {"this_property": ["r²SCAN DFPT Γ-point phonons, permittivity and Born charges with their ground state (9 atoms, 150 k-points, further k-points of its own for the field's response): 31 s on 16 vCPUs (Intel Xeon).", "r²SCAN single point with band energies, 8 runs (9 atoms, 81 k-points): from 8 s (bands at 3 k-points) to 24 s (bands at 98 k-points) on 4 vCPUs (Intel Xeon), summing to 1.7 min.", "Together these used 15 vCPU-minutes."]}}